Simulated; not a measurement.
{"material": "Ni₂Si on AlP(001)", "family": "semiconductors under one contact", "design": {"semiconductor": "AlP", "face": "(001)", "contact": "Ni2Si"}, "name": "Ni₂Si on AlP(001)", "semiconductor": "AlP", "semiconductor_face": "(001)", "contact": "Ni2Si", "contact_structure": "Co₂Si type", "contact_space_group": "Pnma", "spin": "none, so any magnetic order is left out", "terminating_element": null, "segregated_element": null, "method": "Periodic cells of alternating semiconductor and contact, each with two interfaces and its own orientation of the contact, which takes the strain. The learned potential PET-MAD chose each cell's endings and arrangement. Our DFT code then relaxed all but the semiconductor's middle in r²SCAN (PAW, 480 eV). A barrier joins r²SCAN's Fermi level to the bulk's HSE06 band edges through the electrostatic potential in that middle, with spin–orbit coupling in the valence edge. It and the interface energy are means of the cell's two interfaces. The interface energy is against the bulk semiconductor and the strained contact, whose strain energy is the learned potential's, at the chemical potentials given, which are in the middle of any range that is left free, and against the pure element for any added atoms. That with no reservoir has each cell at the potentials that favour it least, of those that the two crystals allow. A relaxation has settled once its forces are under 0.12 eV/Å and the next step promises under 0.03 eV, or once they are under 0.35 eV/Å and two steps have gained under 0.03 eV.", "check_against_measurements": {"summary": "The calculated electron barriers were compared with 84 published values, for cleanly laid metals and a few silicides on 16 semiconductors, and their difference between two semiconductors under one contact was 0.42 eV off (root mean square), or 0.38 eV without two partly finished cases. Diamond, SiC, GaN and ZnO were then set aside, as their barriers had been 0.6 to 1.2 eV off in separate checks of changing the contact, and on the other eleven it was 0.30 eV off, against 0.58 eV for predicting none, with barriers that were 0.16 eV too low on average, and nearly 0.4 eV on ZnS, ZnTe and CdTe. The difference between two contacts on one III–V crystal was worse than predicting none, and so was that between two nitrides or other such compounds on Si or Ge. On Ge, counting a later comparison, six of the seven contacts that were calculated under 0.35 eV measure 0.49 to 0.60. The ordered alloys, InAs, GaSb, AlSb, AlP, BP, BAs, BeTe, CdSe, the polar faces of CdS, compound contacts on any of these but Si and Ge, hole barriers, interface energies and the effect of changing the face are unchecked.", "properties": {"electron barrier": {"bar": "missed, with an error in a change of 0.42 eV, against a bar of 0.40 and 1.50 for predicting no change, once two partly finished cases are counted", "least_change_taken_as_resolved": "0.45 eV"}}, "failed": {"a barrier's change between two contacts on one III–V crystal": "an error in a change of 0.22 eV, against a bar of 0.40 and 0.17 for predicting no change", "a barrier's change between two nitrides or other such compounds on Si or Ge": "an error in a change of 0.36 eV, against a bar of 0.40 and 0.26 for predicting no change"}}, "notes": ["every interface is clean and at 0 K; the search lets the outer 3 to 4 Å of each crystal mix, which for a reactive metal can take up most or all of the contact, as that may be only 11 Å thick", "the search is short and can miss the lowest arrangement, and the barriers have no image lowering or band bending", "the k-mesh is shifted to leave out the zone's centre, so states at a band's very edge aren't sampled; a negative barrier means that the Fermi level lies in the band, and its size is rough", "VASP supplied the band edges' small steps from the k-mesh to the true extrema, and the spin–orbit shift"], "electron_barrier_eV": 0.69, "hole_barrier_eV": 1.56, "hse06_band_gap_eV": 2.26, "interface_energy_J_per_m2": 1.48, "interface_energy_with_no_reservoir_J_per_m2": 1.93, "values_are": "means over the cells", "cells_without_a_result": 0, "barrier_standard_error_eV": 0.08, "barrier_standard_error_is": "from the 0.14 eV by which such a contact's cells usually scatter", "chemical_potentials_against_the_elements_eV": {"Al": -0.75, "P": -0.75, "Ni": -0.4, "Si": -0.79}, "cells": [{"contact_face": "(001)", "contact_strains_percent": [2.3, -6.5], "area_angstrom2": 104.8, "formula": "Al63Ni84P60Si36", "electron_barrier_eV": 0.72, "hole_barrier_eV": 1.54, "interface_energy_J_per_m2": 1.57, "rough_electron_barriers_at_the_semiconductors_upper_and_lower_faces_from_the_field_in_its_middle_eV": [0.92, 0.52], "k_mesh": [4, 2, 1], "largest_force_eV_per_angstrom": 0.117, "relaxation_settled": true, "thickest_mixed_layer_angstrom": 0.8, "contact_atoms": 120, "contact_atoms_over_3.6_angstrom_from_the_semiconductors": 68, "structure_from_the_learned_potential": {"lattice_angstrom": [[3.869, 7.738, 0.0], [-11.608, 3.869, 0.0], [-3.906, 3.614, 35.491]], "species": ["Si", "Si", "Si", "Si", "Si", "Si", "Ni", "Ni", "Ni", "Ni", "Ni", "Ni", "Ni", "Ni", "Ni", "Ni", "Ni", "Ni", "Si", "Si", "Si", "Si", "Si", "Si", "Ni", "Ni", "Ni", "Ni", "Ni", "Ni", "Ni", "Ni", "Al", "Ni", "Al", "Ni", "Al", "Al", "Ni", "Al", "Al", "Al", "Ni", "P", "P", "P", "P", "P", "P", "P", "Al", "Al", "Al", "Al", "Al", "Al", "Al", "P", "P", "P", "P", "P", "P", "P", "Al", "Al", "Al", "Al", "Al", "Al", "Al", "P", "P", "P", "P", "P", "P", "P", "Al", "Al", "Al", "Al", "Al", "Al", "Al", "P", "P", "P", "P", "P", "P", "P", "Al", "Al", "Al", "Al", "Al", "Al", "Al", "P", "P", "P", "P", "P", "P", "P", "Al", "Al", "Al", "Al", "Al", "Al", "Al", "P", "P", "P", "P", "P", "P", "P", "Al", "Al", "Al", "Al", "Al", "Al", "Al", "P", "P", "P", "P", "P", "P", "P", "Al", "Al", "Al", "Al", "Al", "Al", "Al", "P", "P", "P", "P", "P", "P", "P", "Al", "Al", "Al", "Al", "Al", "Al", "Al", "P", "Ni", "P", "Ni", "P", "Ni", "P", "Ni", "Ni", "Ni", "Ni", "Ni", "Ni", "Ni", "Ni", "Ni", "Si", "Si", "Si", "Si", "Si", "Si", "Ni", "Ni", "Ni", "Ni", "Ni", "Ni", "Ni", "Ni", "Ni", "Ni", "Ni", "Ni", "Si", "Si", "Si", "Si", "Si", "Si", "Ni", "Ni", "Ni", "Ni", "Ni", "Ni", "Ni", "Ni", "Ni", "Ni", "Ni", "Ni", "Si", "Si", "Si", "Si", "Si", "Si", "Ni", "Ni", "Ni", "Ni", "Ni", "Ni", "Ni", "Ni", "Ni", "Ni", "Ni", "Ni", "Si", "Si", "Si", "Si", "Si", "Si", "Ni", "Ni", "Ni", "Ni", "Ni", "Ni", "Ni", "Ni", "Ni", "Ni", "Ni", "Ni"], "cartesian_positions_angstrom": [[-5.317, 3.9, -15.352], [-2.137, 5.913, -15.232], [0.433, 2.184, -15.15], [-7.881, 7.866, -15.17], [-4.697, 9.741, -15.157], [1.092, 7.88, -15.102], [-9.918, 4.201, -14.933], [-6.644, 5.967, -14.761], [2.441, 6.09, -14.656], [-4.107, 2.081, -14.619], [-0.857, 4.128, -14.619], [-3.561, 7.803, -14.595], [-6.606, 2.364, -14.083], [-0.699, 0.572, -13.984], [-3.407, 4.361, -14.028], [-9.182, 6.406, -13.971], [-5.967, 8.238, -13.917], [-0.134, 6.371, -13.791], [-8.007, 4.366, -13.672], [1.215, 4.504, -13.58], [-2.116, 2.522, -13.542], [-1.581, 8.299, -13.499], [-6.914, 10.367, -13.547], [-4.797, 6.315, -13.266], [-5.703, 4.289, -13.081], [-2.451, 6.252, -12.895], [0.141, 2.601, -12.805], [-8.171, 8.595, -12.809], [0.959, 8.288, -12.715], [-4.739, 10.066, -12.561], [-10.048, 4.504, -12.435], [-7.191, 6.229, -12.37], [-0.995, 4.536, -12.045], [-3.78, 7.791, -11.654], [3.122, 7.595, -11.704], [1.482, 5.681, -11.596], [-3.82, 3.95, -11.651], [-9.374, 6.966, -11.596], [-5.733, 2.026, -11.571], [-6.124, 8.22, -11.543], [-0.752, 7.263, -11.402], [-7.263, 3.936, -11.322], [-1.737, 2.237, -11.259], [0.383, 1.765, -10.636], [-3.763, 1.69, -10.533], [-7.9, 9.536, -10.407], [-4.048, 9.563, -10.394], [-3.8, 5.956, -10.303], [-7.584, 5.926, -10.158], [-0.111, 5.523, -10.009], [-5.798, 1.949, -9.046], [-5.913, 9.702, -8.904], [-1.939, 1.958, -8.923], [-9.608, 5.794, -8.876], [1.93, 5.702, -8.848], [-5.65, 5.894, -8.828], [-2.053, 5.814, -8.766], [-5.788, 3.862, -7.604], [1.967, 7.731, -7.596], [-9.681, 3.869, -7.536], [-1.922, 7.82, -7.546], [-1.974, 3.832, -7.482], [-5.796, 7.808, -7.481], [-9.684, 7.683, -7.471], [-0.009, 0.004, -6.151], [-0.023, 3.862, -6.129], [-7.712, 3.86, -6.173], [-7.733, 7.732, -6.124], [0.02, 7.753, -6.175], [-3.912, 3.848, -6.136], [-3.844, 7.768, -6.142], [0.0, 1.935, -4.788], [0.0, 5.804, -4.788], [-7.738, 5.804, -4.788], [-7.738, 9.673, -4.788], [-3.869, 1.935, -4.788], [-3.869, 5.804, -4.788], [-3.869, 9.673, -4.788], [-5.804, 9.673, -3.42], [-9.673, 5.804, -3.42], [-1.935, 9.673, -3.42], [-5.804, 5.804, -3.42], [1.935, 5.804, -3.42], [-1.935, 1.935, -3.42], [-1.935, 5.804, -3.42], [-9.673, 3.869, -2.052], [1.935, 3.869, -2.052], [-5.804, 3.869, -2.052], [-5.804, 7.738, -2.052], [1.935, 7.738, -2.052], [-1.935, 3.869, -2.052], [-1.935, 7.738, -2.052], [-3.869, 7.738, -0.684], [-7.738, 3.869, -0.684], [0.0, 7.738, -0.684], [-3.869, 3.869, -0.684], [-7.738, 7.738, -0.684], [0.0, 0.0, -0.684], [0.0, 3.869, -0.684], [-3.869, 9.673, 0.684], [-7.738, 5.804, 0.684], [-3.869, 1.935, 0.684], [-3.869, 5.804, 0.684], [-7.738, 9.673, 0.684], [0.0, 1.935, 0.684], [0.0, 5.804, 0.684], [-1.935, 5.804, 2.052], [-5.804, 1.935, 2.052], [1.935, 5.804, 2.052], [-1.935, 1.935, 2.052], [-5.804, 5.804, 2.052], [-5.804, 9.673, 2.052], [-9.673, 5.804, 2.052], [-1.935, 7.738, 3.42], [-5.804, 3.869, 3.42], [1.935, 7.738, 3.42], [-1.935, 3.869, 3.42], [-5.804, 7.738, 3.42], [-9.673, 3.869, 3.42], [1.935, 3.869, 3.42], [0.0, 3.869, 4.788], [0.0, 7.738, 4.788], [-7.738, 7.738, 4.788], [0.0, 0.0, 4.788], [-3.869, 3.869, 4.788], [-3.869, 7.738, 4.788], [-7.738, 3.869, 4.788], [0.034, 5.807, 6.163], [-3.776, 1.93, 6.159], [-7.788, 9.683, 6.164], [-0.008, 1.926, 6.201], [-3.89, 5.798, 6.169], [-3.914, 9.667, 6.132], [-7.75, 5.814, 6.156], [-1.912, 9.674, 7.37], [-1.917, 5.728, 7.469], [-5.836, 5.895, 7.538], [-5.859, 9.683, 7.521], [-9.662, 5.77, 7.55], [1.929, 5.895, 7.618], [-1.893, 1.862, 7.667], [-1.842, 7.716, 8.673], [-5.894, 3.874, 8.709], [1.931, 3.89, 8.848], [-9.691, 3.813, 8.92], [-5.862, 7.82, 8.964], [-1.886, 3.859, 8.999], [2.074, 7.739, 9.201], [-4.014, 3.832, 10.035], [-3.655, 8.143, 10.04], [-7.719, 3.546, 10.219], [-0.055, 7.865, 10.249], [0.128, 3.491, 10.284], [-7.926, 7.912, 10.428], [-7.265, 11.457, 10.823], [-4.127, 6.031, 11.33], [-5.622, 7.836, 11.285], [-5.17, 1.906, 11.39], [-2.177, 4.742, 11.484], [-7.844, 5.675, 11.451], [2.102, 7.574, 11.621], [-0.336, 5.965, 11.697], [-3.483, 9.552, 11.892], [-10.134, 5.824, 11.881], [-4.402, 3.803, 12.298], [-2.306, 7.263, 12.366], [-8.0, 9.501, 12.227], [-3.084, 1.815, 12.368], [-8.766, 3.828, 12.488], [0.081, 3.926, 12.522], [-5.898, 5.759, 12.628], [-0.771, 1.792, 12.522], [-5.8, 9.536, 12.82], [-9.238, 7.736, 12.914], [-6.616, 3.734, 13.274], [-0.088, 7.715, 13.289], [-3.365, 5.528, 13.493], [-11.124, 3.823, 13.342], [1.192, 5.856, 13.469], [-4.617, 7.657, 13.58], [-5.37, 1.781, 13.61], [-2.054, 3.653, 13.674], [-8.093, 5.883, 13.674], [1.966, 8.205, 14.188], [-7.134, 8.112, 14.138], [0.935, 2.268, 14.272], [-4.05, 9.972, 14.366], [-1.36, 6.069, 14.414], [-4.792, 4.18, 14.629], [3.101, 6.261, 14.692], [-3.424, 2.314, 14.814], [-9.323, 4.341, 14.818], [-2.775, 8.113, 14.867], [-6.069, 6.263, 14.913], [-0.128, 4.246, 14.89], [-3.803, 6.246, 15.609], [2.156, 4.283, 15.263], [-7.106, 4.27, 15.562], [-0.517, 8.137, 15.518], [-1.225, 2.361, 15.621], [-6.33, 10.085, 15.392], [-2.524, 4.303, 16.058], [-8.317, 6.216, 16.111], [-5.737, 2.334, 16.067], [0.757, 6.158, 16.011], [0.094, 0.399, 15.96], [-5.081, 8.163, 16.068], [-1.477, 6.222, 16.751], [-7.313, 8.181, 16.565], [-4.729, 4.265, 16.876], [1.74, 8.125, 16.655], [1.052, 2.364, 16.613], [-4.084, 10.077, 16.744], [-0.207, 4.18, 17.189], [-6.016, 6.126, 17.204], [-3.422, 2.23, 17.16], [3.044, 6.153, 17.097], [-9.253, 4.167, 17.159], [-2.779, 8.074, 17.214], [-3.435, 5.799, 18.02], [-9.268, 7.74, 17.83], [-6.696, 3.819, 18.027], [-0.206, 7.716, 17.96], [-0.875, 1.853, 17.976], [-6.062, 9.636, 17.915], [-2.152, 3.736, 18.313], [-7.967, 5.658, 18.435], [-5.373, 1.828, 18.448], [1.093, 5.679, 18.384], [-11.188, 3.714, 18.461], [-4.741, 7.638, 18.43], [-1.12, 5.691, 19.055], [-6.985, 7.61, 18.989], [-4.374, 3.751, 19.097], [2.067, 7.596, 19.079], [-10.181, 5.686, 18.92], [-3.77, 9.556, 19.152], [0.112, 3.684, 19.594], [-5.69, 5.701, 19.657], [-3.068, 1.813, 19.637], [-8.286, 9.508, 19.583], [-8.967, 3.75, 19.678], [-2.39, 7.661, 19.639]]}, "structure_relaxed_in_r2scan": {"lattice_angstrom": [[3.869, 7.738, 0.0], [-11.608, 3.869, 0.0], [-3.924, 3.62, 35.522]], "species": ["Si", "Si", "Si", "Si", "Si", "Si", "Ni", "Ni", "Ni", "Ni", "Ni", "Ni", "Ni", "Ni", "Ni", "Ni", "Ni", "Ni", "Si", "Si", "Si", "Si", "Si", "Si", "Ni", "Ni", "Ni", "Ni", "Ni", "Ni", "Ni", "Ni", "Al", "Ni", "Al", "Ni", "Al", "Al", "Ni", "Al", "Al", "Al", "Ni", "P", "P", "P", "P", "P", "P", "P", "Al", "Al", "Al", "Al", "Al", "Al", "Al", "P", "P", "P", "P", "P", "P", "P", "Al", "Al", "Al", "Al", "Al", "Al", "Al", "P", "P", "P", "P", "P", "P", "P", "Al", "Al", "Al", "Al", "Al", "Al", "Al", "P", "P", "P", "P", "P", "P", "P", "Al", "Al", "Al", "Al", "Al", "Al", "Al", "P", "P", "P", "P", "P", "P", "P", "Al", "Al", "Al", "Al", "Al", "Al", "Al", "P", "P", "P", "P", "P", "P", "P", "Al", "Al", "Al", "Al", "Al", "Al", "Al", "P", "P", "P", "P", "P", "P", "P", "Al", "Al", "Al", "Al", "Al", "Al", "Al", "P", "P", "P", "P", "P", "P", "P", "Al", "Al", "Al", "Al", "Al", "Al", "Al", "P", "Ni", "P", "Ni", "P", "Ni", "P", "Ni", "Ni", "Ni", "Ni", "Ni", "Ni", "Ni", "Ni", "Ni", "Si", "Si", "Si", "Si", "Si", "Si", "Ni", "Ni", "Ni", "Ni", "Ni", "Ni", "Ni", "Ni", "Ni", "Ni", "Ni", "Ni", "Si", "Si", "Si", "Si", "Si", "Si", "Ni", "Ni", "Ni", "Ni", "Ni", "Ni", "Ni", "Ni", "Ni", "Ni", "Ni", "Ni", "Si", "Si", "Si", "Si", "Si", "Si", "Ni", "Ni", "Ni", "Ni", "Ni", "Ni", "Ni", "Ni", "Ni", "Ni", "Ni", "Ni", "Si", "Si", "Si", "Si", "Si", "Si", "Ni", "Ni", "Ni", "Ni", "Ni", "Ni", "Ni", "Ni", "Ni", "Ni", "Ni", "Ni"], "cartesian_positions_angstrom": [[-5.302, 3.882, -15.363], [-2.126, 5.893, -15.268], [0.445, 2.166, -15.183], [-7.852, 7.81, -15.243], [-4.684, 9.702, -15.195], [1.107, 7.862, -15.146], [-9.914, 4.197, -14.94], [-6.641, 5.934, -14.768], [2.439, 6.079, -14.709], [-4.089, 2.06, -14.623], [-0.848, 4.132, -14.626], [-3.554, 7.789, -14.597], [-6.594, 2.375, -14.132], [-0.689, 0.548, -14.012], [-3.418, 4.362, -14.019], [-9.182, 6.408, -13.992], [-5.958, 8.217, -13.94], [-0.122, 6.402, -13.835], [-8.014, 4.367, -13.674], [1.2, 4.542, -13.559], [-2.117, 2.533, -13.55], [-1.589, 8.328, -13.481], [-6.882, 10.355, -13.546], [-4.795, 6.31, -13.267], [-5.727, 4.285, -13.073], [-2.421, 6.264, -12.94], [0.132, 2.588, -12.86], [-8.159, 8.546, -12.963], [0.997, 8.289, -12.732], [-4.683, 10.023, -12.583], [-10.026, 4.499, -12.439], [-7.18, 6.249, -12.375], [-1.008, 4.532, -12.058], [-3.811, 7.728, -11.617], [3.155, 7.623, -11.713], [1.617, 5.648, -11.536], [-3.848, 3.952, -11.644], [-9.387, 6.999, -11.614], [-5.816, 2.03, -11.548], [-6.164, 8.253, -11.551], [-0.738, 7.256, -11.429], [-7.361, 3.973, -11.305], [-1.743, 2.242, -11.245], [0.381, 1.791, -10.641], [-3.795, 1.683, -10.566], [-7.868, 9.595, -10.369], [-4.024, 9.539, -10.384], [-3.83, 5.918, -10.266], [-7.597, 5.972, -10.147], [-0.096, 5.518, -10.043], [-5.799, 1.928, -9.045], [-5.901, 9.73, -8.903], [-1.989, 1.949, -8.923], [-9.627, 5.812, -8.887], [1.948, 5.703, -8.847], [-5.67, 5.892, -8.807], [-2.04, 5.796, -8.774], [-5.792, 3.848, -7.594], [1.951, 7.728, -7.589], [-9.674, 3.89, -7.527], [-1.923, 7.8, -7.544], [-1.975, 3.824, -7.483], [-5.8, 7.822, -7.481], [-9.687, 7.691, -7.466], [-0.009, 0.005, -6.162], [-0.025, 3.862, -6.135], [-7.714, 3.861, -6.176], [-7.734, 7.736, -6.133], [0.014, 7.749, -6.177], [-3.909, 3.849, -6.144], [-3.85, 7.766, -6.152], [0.0, 1.935, -4.788], [0.0, 5.804, -4.788], [-7.738, 5.804, -4.788], [-7.738, 9.673, -4.788], [-3.869, 1.935, -4.788], [-3.869, 5.804, -4.788], [-3.869, 9.673, -4.788], [-5.804, 9.673, -3.42], [-9.673, 5.804, -3.42], [-1.935, 9.673, -3.42], [-5.804, 5.804, -3.42], [1.935, 5.804, -3.42], [-1.935, 1.935, -3.42], [-1.935, 5.804, -3.42], [-9.673, 3.869, -2.052], [1.935, 3.869, -2.052], [-5.804, 3.869, -2.052], [-5.804, 7.738, -2.052], [1.935, 7.738, -2.052], [-1.935, 3.869, -2.052], [-1.935, 7.738, -2.052], [-3.869, 7.738, -0.684], [-7.738, 3.869, -0.684], [0.0, 7.738, -0.684], [-3.869, 3.869, -0.684], [-7.738, 7.738, -0.684], [0.0, 0.0, -0.684], [0.0, 3.869, -0.684], [-3.869, 9.673, 0.684], [-7.738, 5.804, 0.684], [-3.869, 1.935, 0.684], [-3.869, 5.804, 0.684], [-7.738, 9.673, 0.684], [0.0, 1.935, 0.684], [0.0, 5.804, 0.684], [-1.935, 5.804, 2.052], [-5.804, 1.935, 2.052], [1.935, 5.804, 2.052], [-1.935, 1.935, 2.052], [-5.804, 5.804, 2.052], [-5.804, 9.673, 2.052], [-9.673, 5.804, 2.052], [-1.935, 7.738, 3.42], [-5.804, 3.869, 3.42], [1.935, 7.738, 3.42], [-1.935, 3.869, 3.42], [-5.804, 7.738, 3.42], [-9.673, 3.869, 3.42], [1.935, 3.869, 3.42], [0.0, 3.869, 4.788], [0.0, 7.738, 4.788], [-7.738, 7.738, 4.788], [0.0, 0.0, 4.788], [-3.869, 3.869, 4.788], [-3.869, 7.738, 4.788], [-7.738, 3.869, 4.788], [0.039, 5.81, 6.155], [-3.774, 1.928, 6.153], [-7.787, 9.684, 6.155], [-0.006, 1.925, 6.195], [-3.887, 5.798, 6.157], [-3.914, 9.668, 6.126], [-7.745, 5.815, 6.151], [-1.91, 9.669, 7.368], [-1.915, 5.724, 7.463], [-5.828, 5.889, 7.538], [-5.862, 9.689, 7.513], [-9.657, 5.78, 7.553], [1.929, 5.906, 7.619], [-1.893, 1.862, 7.664], [-1.852, 7.71, 8.674], [-5.877, 3.868, 8.706], [1.931, 3.907, 8.841], [-9.671, 3.816, 8.911], [-5.861, 7.825, 8.955], [-1.86, 3.853, 8.978], [2.065, 7.749, 9.198], [-3.977, 3.832, 10.019], [-3.68, 8.126, 10.036], [-7.7, 3.563, 10.233], [-0.067, 7.871, 10.243], [0.141, 3.434, 10.292], [-7.932, 7.927, 10.414], [-7.234, 11.487, 10.828], [-4.134, 6.038, 11.341], [-5.666, 7.851, 11.299], [-5.183, 1.904, 11.361], [-2.19, 4.775, 11.512], [-7.874, 5.691, 11.434], [2.121, 7.609, 11.603], [-0.339, 5.957, 11.689], [-3.5, 9.558, 11.878], [-10.163, 5.815, 11.904], [-4.425, 3.812, 12.254], [-2.357, 7.276, 12.382], [-7.999, 9.502, 12.222], [-3.076, 1.832, 12.368], [-8.781, 3.829, 12.499], [0.087, 3.942, 12.526], [-5.917, 5.764, 12.637], [-0.784, 1.803, 12.569], [-5.806, 9.542, 12.856], [-9.24, 7.722, 12.92], [-6.6, 3.712, 13.227], [-0.051, 7.706, 13.242], [-3.346, 5.492, 13.488], [-11.142, 3.814, 13.353], [1.258, 5.863, 13.445], [-4.615, 7.654, 13.57], [-5.366, 1.74, 13.584], [-2.044, 3.648, 13.685], [-8.107, 5.867, 13.683], [1.963, 8.196, 14.199], [-7.145, 8.108, 14.13], [0.933, 2.276, 14.283], [-4.021, 9.974, 14.346], [-1.34, 6.069, 14.377], [-4.788, 4.158, 14.602], [3.09, 6.282, 14.755], [-3.424, 2.313, 14.818], [-9.339, 4.36, 14.84], [-2.787, 8.133, 14.887], [-6.08, 6.274, 14.913], [-0.129, 4.258, 14.897], [-3.806, 6.237, 15.565], [2.168, 4.27, 15.25], [-7.098, 4.268, 15.528], [-0.506, 8.121, 15.473], [-1.211, 2.355, 15.611], [-6.309, 10.077, 15.325], [-2.527, 4.294, 16.08], [-8.303, 6.207, 16.151], [-5.719, 2.318, 16.1], [0.783, 6.15, 16.024], [0.126, 0.391, 16.008], [-5.073, 8.159, 16.07], [-1.497, 6.233, 16.711], [-7.33, 8.207, 16.556], [-4.759, 4.296, 16.837], [1.734, 8.146, 16.638], [1.043, 2.39, 16.62], [-4.094, 10.091, 16.713], [-0.211, 4.193, 17.205], [-6.016, 6.146, 17.221], [-3.424, 2.235, 17.175], [3.034, 6.164, 17.15], [-9.233, 4.167, 17.185], [-2.789, 8.066, 17.232], [-3.452, 5.782, 18.003], [-9.263, 7.736, 17.843], [-6.705, 3.813, 17.996], [-0.204, 7.7, 17.925], [-0.868, 1.845, 17.971], [-6.066, 9.62, 17.886], [-2.143, 3.701, 18.344], [-7.95, 5.633, 18.474], [-5.364, 1.792, 18.459], [1.09, 5.651, 18.422], [-11.169, 3.694, 18.507], [-4.736, 7.614, 18.46], [-1.15, 5.696, 19.026], [-6.994, 7.618, 19.008], [-4.398, 3.748, 19.07], [2.05, 7.599, 19.058], [-10.184, 5.697, 18.911], [-3.791, 9.562, 19.114], [0.085, 3.681, 19.625], [-5.696, 5.696, 19.706], [-3.091, 1.811, 19.687], [-8.309, 9.507, 19.636], [-8.994, 3.757, 19.737], [-2.411, 7.663, 19.688]]}}, {"contact_face": "(001)", "contact_strains_percent": [4.6, 4.5], "area_angstrom2": 119.8, "formula": "Al63Ni132P64Si60", "electron_barrier_eV": 0.71, "hole_barrier_eV": 1.54, "interface_energy_J_per_m2": 1.33, "rough_electron_barriers_at_the_semiconductors_upper_and_lower_faces_from_the_field_in_its_middle_eV": [0.81, 0.61], "k_mesh": [4, 2, 1], "largest_force_eV_per_angstrom": 0.041, "relaxation_settled": true, "thickest_mixed_layer_angstrom": 0.4, "contact_atoms": 192, "contact_atoms_over_3.6_angstrom_from_the_semiconductors": 144, "structure_from_the_learned_potential": {"lattice_angstrom": [[7.738, 0.0, 0.0], [0.0, 15.477, 0.0], [-1.885, 1.045, 39.34]], "species": ["Si", "Si", "Si", "Si", "Si", "Si", "Ni", "Ni", "Ni", "Ni", "Ni", "Ni", "Ni", "Ni", "Ni", "Ni", "Ni", "Ni", "Si", "Si", "Si", "Si", "Si", "Si", "Ni", "Ni", "Ni", "Ni", "Ni", "Ni", "Ni", "Ni", "Ni", "Ni", "Ni", "P", "P", "P", "P", "P", "P", "P", "P", "Al", "Al", "Al", "Al", "Al", "Al", "Al", "Al", "P", "P", "P", "P", "P", "P", "P", "P", "Al", "Al", "Al", "Al", "Al", "Al", "Al", "Al", "P", "P", "P", "P", "P", "P", "P", "P", "Al", "Al", "Al", "Al", "Al", "Al", "Al", "Al", "P", "P", "P", "P", "P", "P", "P", "P", "Al", "Al", "Al", "Al", "Al", "Al", "Al", "Al", "P", "P", "P", "P", "P", "P", "P", "P", "Al", "Al", "Al", "Al", "Al", "Al", "Al", "Al", "P", "P", "P", "P", "P", "P", "P", "P", "Al", "Al", "Al", "Al", "Al", "Al", "Al", "Al", "P", "P", "P", "P", "P", "P", "P", "P", "Al", "Al", "Al", "Al", "Al", "Al", "Al", "Al", "P", "P", "P", "P", "P", "P", "P", "P", "Al", "Ni", "Al", "Al", "Al", "Al", "Al", "Al", "Ni", "Ni", "Ni", "Ni", "Ni", "Ni", "Ni", "Ni", "Ni", "Ni", "Ni", "Ni", "Si", "Si", "Si", "Si", "Si", "Si", "Ni", "Ni", "Ni", "Ni", "Ni", "Ni", "Ni", "Ni", "Ni", "Ni", "Ni", "Ni", "Si", "Si", "Si", "Si", "Si", "Si", "Ni", "Ni", "Ni", "Ni", "Ni", "Ni", "Ni", "Ni", "Ni", "Ni", "Ni", "Ni", "Si", "Si", "Si", "Si", "Si", "Si", "Ni", "Ni", "Ni", "Ni", "Ni", "Ni", "Ni", "Ni", "Ni", "Ni", "Ni", "Ni", "Si", "Si", "Si", "Si", "Si", "Si", "Ni", "Ni", "Ni", "Ni", "Ni", "Ni", "Ni", "Ni", "Ni", "Ni", "Ni", "Ni", "Si", "Si", "Si", "Si", "Si", "Si", "Ni", "Ni", "Ni", "Ni", "Ni", "Ni", "Ni", "Ni", "Ni", "Ni", "Ni", "Ni", "Si", "Si", "Si", "Si", "Si", "Si", "Ni", "Ni", "Ni", "Ni", "Ni", "Ni", "Ni", "Ni", "Ni", "Ni", "Ni", "Ni", "Si", "Si", "Si", "Si", "Si", "Si", "Ni", "Ni", "Ni", "Ni", "Ni", "Ni", "Ni", "Ni", "Ni", "Ni", "Ni", "Ni", "Si", "Si", "Si", "Si", "Si", "Si", "Ni", "Ni", "Ni", "Ni", "Ni", "Ni", "Ni", "Ni", "Ni", "Ni", "Ni", "Ni"], "cartesian_positions_angstrom": [[1.911, 6.222, -13.616], [5.781, 6.205, -13.603], [5.736, 11.299, -13.77], [1.916, 11.216, -13.765], [1.886, 1.353, -13.654], [5.676, 1.301, -13.633], [1.72, 8.909, -13.508], [5.879, 8.992, -13.547], [5.5, 14.51, -13.357], [1.937, 3.785, -13.428], [5.699, 3.774, -13.43], [1.935, 14.569, -13.396], [7.733, 6.372, -12.335], [3.846, 5.489, -12.594], [7.653, 0.935, -12.532], [7.692, 10.676, -12.734], [3.842, 11.275, -12.446], [3.748, 0.652, -12.407], [7.572, 14.118, -12.63], [3.691, 13.757, -12.165], [3.82, 8.961, -12.475], [7.635, 8.537, -12.055], [7.702, 3.631, -12.174], [3.828, 3.275, -12.162], [6.147, 12.537, -11.907], [2.385, 7.415, -11.648], [1.496, 12.567, -12.01], [5.324, 7.44, -11.675], [5.833, 2.305, -11.401], [1.829, 2.311, -11.402], [1.925, 10.029, -11.282], [5.76, 10.014, -11.267], [1.825, 4.92, -11.256], [5.894, 4.933, -11.27], [1.103, 14.885, -10.942], [3.862, 1.607, -10.418], [0.037, 1.321, -10.363], [-0.006, 5.653, -10.3], [3.863, 6.072, -10.468], [7.726, 10.889, -10.508], [3.85, 10.76, -10.293], [3.865, 13.027, -9.996], [7.686, 13.186, -10.169], [5.834, 1.914, -8.978], [1.95, 1.96, -8.956], [1.982, 5.779, -8.942], [5.818, 9.77, -8.966], [5.751, 5.758, -8.941], [1.895, 9.8, -8.967], [1.894, 13.543, -8.781], [5.82, 13.474, -8.748], [5.81, 7.765, -7.641], [1.925, 7.789, -7.644], [1.954, 0.052, -7.521], [5.809, 0.016, -7.549], [5.8, 3.833, -7.552], [1.961, 3.869, -7.537], [1.895, 11.595, -7.436], [5.807, 11.549, -7.416], [3.846, 11.6, -6.112], [3.883, 0.002, -6.146], [3.881, 3.856, -6.145], [3.868, 7.76, -6.202], [-0.009, 11.6, -6.084], [0.008, 0.007, -6.154], [0.007, 3.867, -6.164], [0.001, 7.752, -6.195], [3.869, 13.542, -4.788], [3.869, 1.935, -4.788], [3.869, 5.804, -4.788], [3.869, 9.673, -4.788], [0.0, 13.542, -4.788], [0.0, 1.935, -4.788], [0.0, 5.804, -4.788], [0.0, 9.673, -4.788], [5.804, 9.673, -3.42], [5.804, 13.542, -3.42], [5.804, 1.935, -3.42], [5.804, 5.804, -3.42], [1.935, 9.673, -3.42], [1.935, 13.542, -3.42], [1.935, 1.935, -3.42], [1.935, 5.804, -3.42], [5.804, 11.608, -2.052], [5.804, 0.0, -2.052], [5.804, 3.869, -2.052], [5.804, 7.738, -2.052], [1.935, 11.608, -2.052], [1.935, 0.0, -2.052], [1.935, 3.869, -2.052], [1.935, 7.738, -2.052], [0.0, 7.738, -0.684], [0.0, 11.608, -0.684], [0.0, 0.0, -0.684], [0.0, 3.869, -0.684], [3.869, 7.738, -0.684], [3.869, 11.608, -0.684], [3.869, 0.0, -0.684], [3.869, 3.869, -0.684], [0.0, 9.673, 0.684], [0.0, 13.542, 0.684], [0.0, 1.935, 0.684], [0.0, 5.804, 0.684], [3.869, 9.673, 0.684], [3.869, 13.542, 0.684], [3.869, 1.935, 0.684], [3.869, 5.804, 0.684], [1.935, 5.804, 2.052], [1.935, 9.673, 2.052], [1.935, 13.542, 2.052], [1.935, 1.935, 2.052], [5.804, 5.804, 2.052], [5.804, 9.673, 2.052], [5.804, 13.542, 2.052], [5.804, 1.935, 2.052], [1.935, 7.738, 3.42], [1.935, 11.608, 3.42], [1.935, 0.0, 3.42], [1.935, 3.869, 3.42], [5.804, 7.738, 3.42], [5.804, 11.608, 3.42], [5.804, 0.0, 3.42], [5.804, 3.869, 3.42], [3.869, 3.869, 4.788], [3.869, 7.738, 4.788], [3.869, 11.608, 4.788], [3.869, 0.0, 4.788], [7.738, 3.869, 4.788], [7.738, 7.738, 4.788], [7.738, 11.608, 4.788], [7.738, 0.0, 4.788], [3.875, 5.815, 6.173], [3.869, 9.651, 6.133], [3.865, 13.53, 6.212], [3.869, 1.939, 6.165], [7.74, 5.838, 6.217], [7.739, 9.646, 6.136], [7.736, 13.549, 6.169], [7.737, 1.944, 6.135], [5.801, 9.585, 7.483], [1.939, 9.584, 7.483], [5.821, 1.938, 7.5], [1.915, 1.933, 7.498], [5.826, 13.53, 7.588], [1.904, 13.526, 7.591], [5.778, 5.882, 7.593], [1.971, 5.88, 7.582], [5.947, 11.491, 8.854], [1.789, 11.484, 8.864], [5.836, 0.051, 8.914], [1.889, 0.047, 8.914], [5.828, 3.874, 8.905], [1.908, 3.874, 8.897], [2.039, 7.786, 9.09], [5.712, 7.793, 9.098], [3.867, 12.286, 9.784], [7.751, 7.734, 9.948], [0.002, 10.201, 10.157], [7.741, 4.782, 10.068], [3.872, 4.534, 10.104], [3.865, 14.907, 10.213], [3.842, 9.23, 10.168], [7.725, 14.982, 10.324], [1.999, 6.229, 10.849], [5.781, 6.21, 10.889], [2.074, 11.238, 11.065], [5.664, 11.236, 11.044], [5.77, 0.814, 11.045], [1.948, 0.806, 11.039], [5.826, 3.529, 11.251], [1.917, 3.506, 11.223], [5.892, 8.644, 11.429], [1.826, 8.653, 11.52], [5.785, 13.797, 11.808], [1.915, 13.805, 11.76], [7.739, 2.225, 11.802], [3.868, 2.218, 11.83], [7.716, 12.504, 12.03], [3.858, 7.418, 12.157], [7.735, 7.256, 12.156], [3.858, 12.381, 12.3], [3.876, 9.966, 12.425], [3.873, 5.105, 12.342], [7.749, 4.969, 12.371], [7.733, 10.232, 12.499], [3.856, 15.489, 12.543], [7.729, 15.529, 12.58], [5.81, 1.888, 13.192], [1.932, 1.866, 13.194], [5.784, 6.844, 13.33], [1.937, 6.704, 13.295], [1.854, 11.912, 13.396], [5.834, 11.804, 13.376], [5.793, 4.461, 13.458], [1.958, 4.373, 13.424], [1.935, 9.638, 13.624], [5.812, 9.513, 13.575], [5.79, 15.086, 13.687], [1.927, 15.038, 13.674], [3.9, 13.563, 14.26], [3.814, 8.325, 14.353], [3.881, 3.247, 14.189], [7.677, 13.542, 14.232], [7.791, 8.335, 14.264], [7.733, 3.238, 14.224], [3.854, 10.904, 14.851], [3.893, 5.805, 14.755], [3.812, 0.692, 14.961], [7.712, 10.894, 14.95], [7.697, 5.813, 14.729], [7.773, 0.698, 14.978], [5.798, 12.301, 15.524], [5.79, 6.956, 15.602], [5.798, 2.015, 15.464], [1.918, 12.177, 15.59], [1.935, 7.043, 15.516], [1.923, 2.114, 15.47], [5.798, 9.282, 15.822], [5.8, 4.359, 15.76], [5.792, 14.582, 15.86], [1.928, 9.358, 15.895], [1.927, 4.421, 15.706], [1.918, 14.474, 15.83], [3.857, 12.771, 16.674], [3.862, 7.562, 16.738], [3.888, 2.619, 16.622], [7.729, 12.802, 16.687], [7.736, 7.539, 16.701], [7.696, 2.633, 16.639], [3.879, 9.903, 16.977], [3.875, 4.925, 16.896], [3.844, 15.068, 16.998], [7.724, 9.852, 17.02], [7.723, 4.949, 16.883], [7.736, 15.078, 17.007], [5.807, 11.221, 17.593], [5.795, 6.112, 17.845], [5.791, 0.992, 17.591], [1.935, 11.24, 17.726], [1.932, 6.082, 17.653], [1.917, 0.972, 17.518], [5.82, 8.647, 18.222], [5.786, 3.556, 18.191], [5.772, 13.859, 18.276], [1.919, 8.641, 18.374], [1.929, 3.495, 18.047], [1.925, 13.873, 18.251], [3.856, 12.523, 18.904], [3.866, 7.312, 18.994], [3.859, 2.296, 18.848], [7.713, 12.567, 18.912], [7.741, 7.291, 18.972], [7.72, 2.29, 18.854], [3.89, 10.227, 19.201], [3.818, 4.945, 19.14], [3.845, 15.48, 19.198], [7.726, 10.277, 19.212], [7.774, 4.933, 19.132], [7.725, 15.469, 19.209], [5.789, 11.941, 20.024], [5.806, 7.146, 20.266], [5.788, 1.725, 20.032], [1.91, 12.18, 20.126], [1.935, 6.606, 20.066], [1.919, 1.717, 19.989], [5.813, 9.63, 20.314], [5.799, 4.66, 20.273], [5.781, 14.938, 20.368], [1.938, 9.886, 20.371], [1.928, 4.268, 20.241], [1.918, 14.863, 20.365], [3.943, 13.578, 20.989], [3.641, 8.376, 21.053], [3.891, 3.186, 21.023], [7.615, 13.588, 21.014], [7.974, 8.375, 21.024], [7.702, 3.186, 21.023], [3.96, 10.939, 21.638], [3.911, 5.757, 21.5], [3.733, 0.636, 21.637], [7.634, 10.94, 21.632], [7.706, 5.753, 21.504], [7.804, 0.632, 21.649], [5.797, 12.43, 22.222], [5.812, 6.659, 22.502], [5.765, 1.791, 22.309], [1.943, 12.02, 22.383], [1.937, 7.086, 22.265], [1.903, 2.055, 22.258], [5.813, 8.978, 22.424], [5.8, 4.196, 22.501], [5.758, 14.72, 22.624], [1.924, 9.513, 22.605], [1.939, 4.351, 22.488], [1.909, 14.387, 22.553], [3.851, 12.823, 23.397], [3.877, 7.39, 23.46], [3.862, 2.469, 23.436], [7.765, 12.763, 23.399], [7.741, 7.436, 23.447], [7.664, 2.454, 23.429], [3.937, 9.709, 23.6], [3.899, 4.825, 23.659], [3.779, 15.101, 23.758], [7.665, 9.753, 23.619], [7.704, 4.804, 23.656], [7.746, 15.062, 23.748], [5.788, 11.114, 24.135], [5.814, 6.018, 24.769], [5.7, 0.912, 24.545], [1.924, 11.147, 24.579], [1.916, 6.003, 24.355], [1.877, 0.968, 24.353], [5.787, 8.517, 24.819], [5.777, 3.528, 24.891], [5.852, 13.713, 24.949], [1.962, 8.536, 24.994], [1.917, 3.462, 24.857], [1.895, 13.839, 24.98]]}, "structure_relaxed_in_r2scan": {"lattice_angstrom": [[7.738, 0.0, 0.0], [0.0, 15.477, 0.0], [-1.89, 0.948, 39.323]], "species": ["Si", "Si", "Si", "Si", "Si", "Si", "Ni", "Ni", "Ni", "Ni", "Ni", "Ni", "Ni", "Ni", "Ni", "Ni", "Ni", "Ni", "Si", "Si", "Si", "Si", "Si", "Si", "Ni", "Ni", "Ni", "Ni", "Ni", "Ni", "Ni", "Ni", "Ni", "Ni", "Ni", "P", "P", "P", "P", "P", "P", "P", "P", "Al", "Al", "Al", "Al", "Al", "Al", "Al", "Al", "P", "P", "P", "P", "P", "P", "P", "P", "Al", "Al", "Al", "Al", "Al", "Al", "Al", "Al", "P", "P", "P", "P", "P", "P", "P", "P", "Al", "Al", "Al", "Al", "Al", "Al", "Al", "Al", "P", "P", "P", "P", "P", "P", "P", "P", "Al", "Al", "Al", "Al", "Al", "Al", "Al", "Al", "P", "P", "P", "P", "P", "P", "P", "P", "Al", "Al", "Al", "Al", "Al", "Al", "Al", "Al", "P", "P", "P", "P", "P", "P", "P", "P", "Al", "Al", "Al", "Al", "Al", "Al", "Al", "Al", "P", "P", "P", "P", "P", "P", "P", "P", "Al", "Al", "Al", "Al", "Al", "Al", "Al", "Al", "P", "P", "P", "P", "P", "P", "P", "P", "Al", "Ni", "Al", "Al", "Al", "Al", "Al", "Al", "Ni", "Ni", "Ni", "Ni", "Ni", "Ni", "Ni", "Ni", "Ni", "Ni", "Ni", "Ni", "Si", "Si", "Si", "Si", "Si", "Si", "Ni", "Ni", "Ni", "Ni", "Ni", "Ni", "Ni", "Ni", "Ni", "Ni", "Ni", "Ni", "Si", "Si", "Si", "Si", "Si", "Si", "Ni", "Ni", "Ni", "Ni", "Ni", "Ni", "Ni", "Ni", "Ni", "Ni", "Ni", "Ni", "Si", "Si", "Si", "Si", "Si", "Si", "Ni", "Ni", "Ni", "Ni", "Ni", "Ni", "Ni", "Ni", "Ni", "Ni", "Ni", "Ni", "Si", "Si", "Si", "Si", "Si", "Si", "Ni", "Ni", "Ni", "Ni", "Ni", "Ni", "Ni", "Ni", "Ni", "Ni", "Ni", "Ni", "Si", "Si", "Si", "Si", "Si", "Si", "Ni", "Ni", "Ni", "Ni", "Ni", "Ni", "Ni", "Ni", "Ni", "Ni", "Ni", "Ni", "Si", "Si", "Si", "Si", "Si", "Si", "Ni", "Ni", "Ni", "Ni", "Ni", "Ni", "Ni", "Ni", "Ni", "Ni", "Ni", "Ni", "Si", "Si", "Si", "Si", "Si", "Si", "Ni", "Ni", "Ni", "Ni", "Ni", "Ni", "Ni", "Ni", "Ni", "Ni", "Ni", "Ni", "Si", "Si", "Si", "Si", "Si", "Si", "Ni", "Ni", "Ni", "Ni", "Ni", "Ni", "Ni", "Ni", "Ni", "Ni", "Ni", "Ni"], "cartesian_positions_angstrom": [[1.903, 6.289, -13.646], [5.781, 6.272, -13.635], [5.756, 11.322, -13.777], [1.895, 11.277, -13.78], [1.902, 1.389, -13.634], [5.707, 1.344, -13.629], [1.78, 8.964, -13.518], [5.847, 9.016, -13.534], [5.571, 14.556, -13.364], [1.924, 3.872, -13.419], [5.723, 3.852, -13.429], [1.948, 14.605, -13.382], [7.723, 6.341, -12.366], [3.841, 5.572, -12.623], [7.673, 0.875, -12.53], [7.697, 10.726, -12.705], [3.838, 11.26, -12.482], [3.788, 0.644, -12.446], [7.604, 14.059, -12.59], [3.746, 13.76, -12.173], [3.823, 8.927, -12.41], [7.671, 8.539, -12.095], [7.703, 3.644, -12.127], [3.838, 3.361, -12.126], [6.075, 12.537, -11.905], [2.288, 7.437, -11.623], [1.567, 12.576, -11.982], [5.384, 7.445, -11.648], [5.839, 2.334, -11.42], [1.836, 2.361, -11.413], [1.931, 10.025, -11.281], [5.751, 10.003, -11.267], [1.854, 4.973, -11.236], [5.852, 4.966, -11.254], [1.052, 14.863, -10.872], [3.855, 1.599, -10.453], [0.039, 1.337, -10.351], [-0.018, 5.629, -10.322], [3.853, 6.128, -10.492], [7.72, 10.829, -10.463], [3.848, 10.796, -10.308], [3.863, 13.072, -9.987], [7.655, 13.112, -10.209], [5.832, 1.916, -8.993], [1.935, 1.964, -8.967], [1.984, 5.78, -8.946], [5.793, 9.739, -8.98], [5.726, 5.749, -8.949], [1.916, 9.774, -8.983], [1.872, 13.56, -8.783], [5.828, 13.474, -8.738], [5.795, 7.749, -7.637], [1.925, 7.78, -7.637], [1.952, 0.061, -7.513], [5.809, 0.019, -7.543], [5.794, 3.828, -7.556], [1.953, 3.87, -7.54], [1.892, 11.598, -7.465], [5.801, 11.534, -7.432], [3.842, 11.601, -6.129], [3.881, 0.003, -6.149], [3.876, 3.856, -6.155], [3.862, 7.753, -6.204], [-0.011, 11.598, -6.105], [0.006, 0.011, -6.158], [-0.0, 3.866, -6.172], [-0.008, 7.746, -6.205], [3.869, 13.542, -4.788], [3.869, 1.935, -4.788], [3.869, 5.804, -4.788], [3.869, 9.673, -4.788], [0.0, 13.542, -4.788], [0.0, 1.935, -4.788], [0.0, 5.804, -4.788], [0.0, 9.673, -4.788], [5.804, 9.673, -3.42], [5.804, 13.542, -3.42], [5.804, 1.935, -3.42], [5.804, 5.804, -3.42], [1.935, 9.673, -3.42], [1.935, 13.542, -3.42], [1.935, 1.935, -3.42], [1.935, 5.804, -3.42], [5.804, 11.608, -2.052], [5.804, 0.0, -2.052], [5.804, 3.869, -2.052], [5.804, 7.738, -2.052], [1.935, 11.608, -2.052], [1.935, 0.0, -2.052], [1.935, 3.869, -2.052], [1.935, 7.738, -2.052], [0.0, 7.738, -0.684], [0.0, 11.608, -0.684], [0.0, 0.0, -0.684], [0.0, 3.869, -0.684], [3.869, 7.738, -0.684], [3.869, 11.608, -0.684], [3.869, 0.0, -0.684], [3.869, 3.869, -0.684], [0.0, 9.673, 0.684], [0.0, 13.542, 0.684], [0.0, 1.935, 0.684], [0.0, 5.804, 0.684], [3.869, 9.673, 0.684], [3.869, 13.542, 0.684], [3.869, 1.935, 0.684], [3.869, 5.804, 0.684], [1.935, 5.804, 2.052], [1.935, 9.673, 2.052], [1.935, 13.542, 2.052], [1.935, 1.935, 2.052], [5.804, 5.804, 2.052], [5.804, 9.673, 2.052], [5.804, 13.542, 2.052], [5.804, 1.935, 2.052], [1.935, 7.738, 3.42], [1.935, 11.608, 3.42], [1.935, 0.0, 3.42], [1.935, 3.869, 3.42], [5.804, 7.738, 3.42], [5.804, 11.608, 3.42], [5.804, 0.0, 3.42], [5.804, 3.869, 3.42], [3.869, 3.869, 4.788], [3.869, 7.738, 4.788], [3.869, 11.608, 4.788], [3.869, 0.0, 4.788], [7.738, 3.869, 4.788], [7.738, 7.738, 4.788], [7.738, 11.608, 4.788], [7.738, 0.0, 4.788], [3.87, 5.824, 6.182], [3.868, 9.645, 6.137], [3.866, 13.537, 6.196], [3.868, 1.945, 6.162], [7.739, 5.839, 6.219], [7.738, 9.651, 6.132], [7.736, 13.547, 6.165], [7.737, 1.95, 6.129], [5.806, 9.596, 7.494], [1.932, 9.599, 7.495], [5.824, 1.948, 7.503], [1.913, 1.949, 7.503], [5.824, 13.529, 7.586], [1.909, 13.529, 7.588], [5.779, 5.908, 7.603], [1.962, 5.909, 7.602], [5.924, 11.501, 8.864], [1.811, 11.501, 8.87], [5.845, 0.055, 8.906], [1.884, 0.056, 8.905], [5.828, 3.897, 8.898], [1.909, 3.9, 8.898], [2.051, 7.815, 9.123], [5.696, 7.811, 9.124], [3.867, 12.335, 9.847], [7.744, 7.773, 9.93], [-0.001, 10.23, 10.14], [7.737, 4.752, 10.093], [3.87, 4.51, 10.111], [3.863, 15.001, 10.217], [3.869, 9.268, 10.146], [7.732, 14.92, 10.314], [1.964, 6.228, 10.833], [5.792, 6.223, 10.851], [2.082, 11.245, 11.088], [5.648, 11.239, 11.073], [5.807, 0.813, 11.054], [1.916, 0.815, 11.053], [5.816, 3.537, 11.284], [1.918, 3.534, 11.278], [5.929, 8.655, 11.514], [1.81, 8.659, 11.533], [5.695, 13.802, 11.731], [2.013, 13.806, 11.718], [7.735, 2.165, 11.837], [3.864, 2.19, 11.839], [7.722, 12.637, 12.051], [3.869, 7.407, 12.171], [7.738, 7.219, 12.114], [3.856, 12.323, 12.356], [3.875, 9.906, 12.403], [3.87, 5.107, 12.346], [7.735, 4.963, 12.404], [7.735, 10.332, 12.476], [3.859, 15.498, 12.553], [7.73, 15.429, 12.577], [5.802, 1.844, 13.222], [1.928, 1.838, 13.225], [5.796, 6.707, 13.303], [1.938, 6.683, 13.283], [1.824, 12.001, 13.404], [5.88, 11.96, 13.389], [5.782, 4.386, 13.486], [1.95, 4.374, 13.471], [1.916, 9.718, 13.58], [5.824, 9.678, 13.573], [5.784, 15.008, 13.672], [1.934, 14.994, 13.669], [3.869, 13.56, 14.279], [3.848, 8.307, 14.313], [3.867, 3.225, 14.196], [7.705, 13.553, 14.323], [7.755, 8.342, 14.174], [7.732, 3.204, 14.229], [3.862, 10.918, 14.794], [3.862, 5.769, 14.808], [3.847, 0.674, 14.976], [7.716, 10.923, 14.947], [7.734, 5.779, 14.797], [7.738, 0.673, 14.962], [5.804, 12.272, 15.554], [5.791, 7.03, 15.521], [5.795, 1.995, 15.477], [1.914, 12.218, 15.579], [1.932, 7.074, 15.483], [1.921, 2.012, 15.484], [5.798, 9.326, 15.788], [5.797, 4.31, 15.768], [5.788, 14.541, 15.853], [1.924, 9.367, 15.81], [1.926, 4.305, 15.744], [1.923, 14.499, 15.841], [3.857, 12.72, 16.688], [3.859, 7.576, 16.699], [3.869, 2.571, 16.659], [7.732, 12.765, 16.737], [7.733, 7.573, 16.652], [7.716, 2.557, 16.672], [3.864, 9.919, 16.922], [3.864, 4.85, 16.916], [3.849, 15.027, 16.986], [7.728, 9.866, 16.981], [7.726, 4.847, 16.912], [7.73, 15.056, 16.975], [5.799, 11.192, 17.604], [5.796, 6.09, 17.688], [5.785, 0.954, 17.577], [1.927, 11.207, 17.664], [1.92, 6.076, 17.604], [1.926, 0.942, 17.557], [5.814, 8.638, 18.216], [5.789, 3.52, 18.236], [5.775, 13.809, 18.271], [1.912, 8.634, 18.261], [1.924, 3.501, 18.18], [1.936, 13.822, 18.276], [3.852, 12.482, 18.91], [3.868, 7.352, 18.93], [3.86, 2.216, 18.866], [7.724, 12.517, 18.939], [7.73, 7.328, 18.9], [7.719, 2.21, 18.877], [3.868, 10.184, 19.158], [3.844, 5.029, 19.146], [3.852, 15.412, 19.184], [7.726, 10.224, 19.182], [7.74, 5.02, 19.148], [7.722, 15.396, 19.18], [5.785, 11.943, 20.035], [5.804, 6.948, 20.14], [5.786, 1.656, 20.047], [1.919, 12.032, 20.096], [1.927, 6.748, 20.035], [1.921, 1.684, 20.022], [5.794, 9.632, 20.297], [5.793, 4.586, 20.312], [5.785, 14.857, 20.338], [1.929, 9.739, 20.313], [1.923, 4.44, 20.296], [1.917, 14.858, 20.354], [3.885, 13.546, 20.97], [3.741, 8.368, 21.008], [3.885, 3.198, 20.974], [7.677, 13.556, 20.995], [7.849, 8.367, 20.98], [7.699, 3.197, 20.978], [3.923, 10.944, 21.604], [3.854, 5.766, 21.538], [3.795, 0.634, 21.629], [7.654, 10.953, 21.599], [7.761, 5.764, 21.558], [7.765, 0.627, 21.627], [5.786, 12.387, 22.229], [5.809, 6.796, 22.41], [5.778, 1.874, 22.298], [1.926, 12.115, 22.34], [1.93, 7.13, 22.253], [1.911, 1.963, 22.264], [5.803, 9.11, 22.436], [5.794, 4.242, 22.538], [5.771, 14.668, 22.572], [1.914, 9.488, 22.54], [1.932, 4.23, 22.518], [1.913, 14.47, 22.55], [3.835, 12.804, 23.391], [3.873, 7.447, 23.427], [3.861, 2.47, 23.436], [7.749, 12.775, 23.391], [7.734, 7.504, 23.421], [7.695, 2.443, 23.434], [3.9, 9.753, 23.592], [3.874, 4.81, 23.656], [3.813, 15.068, 23.744], [7.682, 9.808, 23.602], [7.719, 4.773, 23.662], [7.731, 15.056, 23.738], [5.774, 11.11, 24.153], [5.811, 6.0, 24.614], [5.736, 0.883, 24.462], [1.925, 11.138, 24.489], [1.908, 5.988, 24.302], [1.899, 0.928, 24.352], [5.787, 8.529, 24.837], [5.79, 3.487, 24.937], [5.815, 13.681, 24.903], [1.954, 8.519, 24.931], [1.925, 3.441, 24.919], [1.897, 13.804, 24.961]]}}, {"contact_face": "(001)", "contact_strains_percent": [5.2, -6.4], "area_angstrom2": 89.8, "formula": "Al54Ni93P54Si40", "electron_barrier_eV": 0.65, "hole_barrier_eV": 1.61, "interface_energy_J_per_m2": 1.52, "rough_electron_barriers_at_the_semiconductors_upper_and_lower_faces_from_the_field_in_its_middle_eV": [0.72, 0.58], "k_mesh": [4, 4, 1], "largest_force_eV_per_angstrom": 0.057, "relaxation_settled": true, "thickest_mixed_layer_angstrom": 0.6, "contact_atoms": 133, "contact_atoms_over_3.6_angstrom_from_the_semiconductors": 90, "structure_from_the_learned_potential": {"lattice_angstrom": [[3.869, 7.738, 0.0], [-7.738, 7.738, 0.0], [0.278, 5.097, 39.821]], "species": ["Si", "Si", "Si", "Si", "Si", "Ni", "Ni", "Ni", "Ni", "Ni", "Ni", "Ni", "Ni", "Ni", "Ni", "Si", "Si", "Si", "Ni", "Si", "Ni", "Ni", "Si", "Ni", "Ni", "Ni", "Ni", "Ni", "Ni", "Ni", "Al", "Al", "Al", "Al", "Al", "Ni", "Al", "P", "P", "P", "P", "P", "P", "Al", "Al", "Al", "Al", "Al", "Al", "P", "P", "P", "P", "P", "P", "Al", "Al", "Al", "Al", "Al", "Al", "P", "P", "P", "P", "P", "P", "Al", "Al", "Al", "Al", "Al", "Al", "P", "P", "P", "P", "P", "P", "Al", "Al", "Al", "Al", "Al", "Al", "P", "P", "P", "P", "P", "P", "Al", "Al", "Al", "Al", "Al", "Al", "P", "P", "P", "P", "P", "P", "Al", "Al", "Al", "Al", "Al", "Al", "P", "P", "P", "P", "P", "P", "Al", "Al", "Al", "Al", "Al", "Al", "P", "P", "P", "P", "P", "P", "Al", "Al", "Al", "Al", "Al", "Al", "Ni", "Ni", "P", "P", "P", "P", "P", "P", "Ni", "Ni", "Ni", "Ni", "Ni", "Ni", "Ni", "Ni", "Ni", "Ni", "Si", "Si", "Si", "Si", "Si", "Ni", "Ni", "Ni", "Ni", "Ni", "Ni", "Ni", "Ni", "Ni", "Ni", "Si", "Si", "Si", "Si", "Si", "Ni", "Ni", "Ni", "Ni", "Ni", "Ni", "Ni", "Ni", "Ni", "Ni", "Si", "Si", "Si", "Si", "Si", "Ni", "Ni", "Ni", "Ni", "Ni", "Ni", "Ni", "Ni", "Ni", "Ni", "Si", "Si", "Si", "Si", "Si", "Ni", "Ni", "Ni", "Ni", "Ni", "Ni", "Ni", "Ni", "Ni", "Ni", "Si", "Si", "Si", "Si", "Si", "Ni", "Ni", "Ni", "Ni", "Ni", "Ni", "Ni", "Ni", "Ni", "Ni", "Si", "Si", "Si", "Si", "Si", "Ni", "Ni", "Ni", "Ni", "Ni", "Ni", "Ni", "Ni", "Ni", "Ni"], "cartesian_positions_angstrom": [[-3.172, 3.756, -15.575], [-2.495, 10.185, -15.484], [-5.566, 8.681, -15.424], [2.906, 7.032, -15.369], [-0.211, 5.428, -15.346], [-4.539, 6.703, -15.058], [-1.548, 8.084, -15.111], [1.675, 9.536, -15.022], [-3.923, 12.705, -14.938], [0.926, 3.436, -14.879], [-0.672, 10.353, -14.251], [-3.704, 8.852, -14.188], [-6.863, 7.408, -14.106], [-1.398, 4.003, -14.1], [1.547, 5.763, -14.021], [0.34, 8.134, -13.898], [-1.982, 12.982, -13.85], [-0.398, 2.004, -13.548], [-3.647, 4.863, -13.669], [-2.736, 6.924, -13.457], [-5.852, 9.517, -13.216], [2.462, 7.797, -13.135], [-5.245, 11.673, -13.126], [-2.945, 10.954, -13.181], [-0.664, 6.186, -12.92], [-3.782, 13.43, -12.539], [-1.489, 8.708, -12.629], [1.162, 10.025, -12.516], [-4.869, 6.817, -12.461], [0.245, 3.642, -11.996], [-0.889, 11.306, -11.901], [-3.873, 8.846, -11.853], [-2.12, 4.551, -11.861], [-7.067, 7.935, -11.674], [0.658, 7.679, -11.476], [1.864, 5.6, -11.362], [-3.587, 11.591, -11.035], [-0.18, 5.509, -10.623], [-4.049, 5.732, -10.588], [0.04, 9.62, -10.356], [0.134, 2.072, -10.33], [-3.855, 13.768, -10.232], [-3.861, 9.727, -9.753], [-2.033, 5.796, -9.066], [-1.828, 1.954, -8.993], [1.864, 5.792, -8.931], [-5.751, 5.769, -8.892], [-1.783, 9.647, -8.766], [-5.928, 9.717, -8.72], [-1.952, 3.893, -7.613], [1.908, 7.757, -7.596], [-1.898, 7.644, -7.553], [-5.82, 7.697, -7.498], [-1.876, 11.616, -7.479], [1.905, 3.948, -7.457], [-0.033, -0.021, -6.159], [-0.045, 3.893, -6.149], [0.023, 7.723, -6.156], [0.047, 11.618, -6.137], [-3.863, 7.73, -6.158], [-3.858, 11.618, -6.14], [0.0, 1.935, -4.788], [0.0, 5.804, -4.788], [0.0, 9.673, -4.788], [-3.869, 5.804, -4.788], [-3.869, 9.673, -4.788], [-3.869, 13.542, -4.788], [-5.804, 5.804, -3.42], [-5.804, 9.673, -3.42], [1.935, 5.804, -3.42], [1.935, 9.673, -3.42], [-1.935, 5.804, -3.42], [-1.935, 9.673, -3.42], [-5.804, 7.738, -2.052], [-5.804, 11.608, -2.052], [1.935, 7.738, -2.052], [-1.935, 3.869, -2.052], [-1.935, 7.738, -2.052], [-1.935, 11.608, -2.052], [0.0, 11.608, -0.684], [-3.869, 7.738, -0.684], [-3.869, 11.608, -0.684], [0.0, 0.0, -0.684], [0.0, 3.869, -0.684], [0.0, 7.738, -0.684], [-3.869, 5.804, 0.684], [-3.869, 9.673, 0.684], [-3.869, 13.542, 0.684], [0.0, 1.935, 0.684], [0.0, 5.804, 0.684], [0.0, 9.673, 0.684], [1.935, 9.673, 2.052], [-1.935, 5.804, 2.052], [-1.935, 9.673, 2.052], [-1.935, 13.542, 2.052], [-5.804, 9.673, 2.052], [1.935, 5.804, 2.052], [-1.935, 3.869, 3.42], [-1.935, 7.738, 3.42], [-1.935, 11.608, 3.42], [-5.804, 7.738, 3.42], [-5.804, 11.608, 3.42], [1.935, 7.738, 3.42], [0.0, 0.0, 4.788], [0.0, 3.869, 4.788], [0.0, 7.738, 4.788], [-3.869, 3.869, 4.788], [-3.869, 7.738, 4.788], [-3.869, 11.608, 4.788], [0.066, 1.935, 6.16], [0.011, 5.793, 6.148], [-0.021, 9.672, 6.153], [-3.89, 5.793, 6.163], [-3.898, 9.695, 6.194], [-3.876, 13.545, 6.18], [1.966, 9.619, 7.421], [-1.928, 5.792, 7.476], [-1.954, 9.684, 7.541], [1.92, 5.744, 7.551], [-5.812, 5.872, 7.555], [-5.8, 9.7, 7.651], [1.993, 7.728, 8.809], [-1.948, 3.802, 8.789], [-1.933, 7.7, 8.833], [-2.061, 11.662, 8.914], [-5.63, 7.752, 9.009], [1.739, 3.907, 9.07], [0.022, 7.935, 10.104], [-3.852, 3.974, 10.071], [-3.802, 15.379, 10.19], [-4.071, 11.22, 10.355], [-3.636, 7.795, 10.501], [-0.595, 3.577, 10.686], [-2.047, 11.77, 11.311], [1.484, 4.34, 11.377], [-0.938, 9.734, 11.412], [-3.242, 13.564, 11.646], [0.293, 6.28, 11.721], [-0.961, 1.376, 11.794], [-3.334, 5.694, 11.796], [-5.464, 9.948, 11.973], [-3.18, 9.563, 12.11], [2.37, 6.572, 12.527], [0.171, 11.318, 12.452], [-1.314, 5.026, 12.515], [-6.721, 8.128, 12.509], [0.842, 8.832, 12.606], [-4.261, 12.006, 12.879], [-5.277, 6.015, 13.04], [0.178, 2.931, 13.062], [-2.522, 7.342, 13.19], [-4.547, 8.145, 13.533], [1.305, 4.818, 13.742], [-1.176, 9.153, 13.736], [-1.982, 3.056, 13.822], [-3.571, 14.054, 13.97], [-0.027, 6.885, 13.92], [-2.123, 11.374, 13.87], [2.969, 8.631, 14.074], [-3.156, 5.188, 14.179], [-5.394, 10.206, 14.168], [-3.135, 9.324, 14.916], [-0.675, 4.583, 14.962], [-6.24, 7.897, 15.024], [-0.065, 10.709, 15.04], [2.226, 6.394, 15.103], [-1.818, 6.572, 15.338], [-3.962, 11.491, 15.298], [1.108, 8.396, 15.282], [-5.033, 5.075, 15.349], [0.458, 2.2, 15.389], [-3.255, 13.5, 16.142], [-1.7, 2.537, 16.087], [-3.996, 7.134, 15.902], [1.538, 4.154, 16.04], [-0.993, 8.639, 16.06], [3.362, 8.055, 16.634], [-2.874, 4.778, 16.662], [-5.12, 9.579, 16.637], [0.217, 6.414, 16.575], [-2.08, 11.039, 16.678], [2.389, 6.074, 17.357], [0.077, 10.513, 17.321], [-6.069, 7.587, 17.29], [-0.69, 4.439, 17.286], [-3.005, 8.978, 17.229], [1.124, 8.469, 17.642], [-5.083, 5.475, 17.623], [0.369, 2.407, 17.662], [-1.99, 6.91, 17.632], [-4.277, 11.725, 17.638], [-3.454, 13.945, 18.609], [-1.935, 3.019, 18.586], [-4.222, 7.638, 18.557], [1.16, 4.636, 18.583], [-1.169, 9.128, 18.577], [-0.885, 0.983, 18.919], [-3.235, 5.561, 18.941], [-5.525, 10.358, 18.929], [-0.132, 7.095, 18.928], [-2.453, 11.879, 18.943], [2.035, 6.743, 19.612], [-0.313, 11.298, 19.565], [-6.443, 8.341, 19.55], [-1.065, 5.133, 19.605], [-3.377, 9.826, 19.499], [0.863, 8.999, 20.208], [-5.297, 5.944, 20.274], [0.108, 2.867, 20.202], [-2.25, 7.427, 20.247], [-4.508, 12.191, 20.234], [-3.605, 14.239, 20.845], [-2.046, 3.219, 20.886], [-4.416, 8.024, 20.79], [1.059, 4.834, 20.881], [-1.294, 9.436, 20.836], [3.085, 8.526, 21.222], [-3.07, 5.26, 21.214], [-5.418, 10.084, 21.223], [0.009, 6.886, 21.236], [-2.301, 11.498, 21.196], [2.294, 6.246, 22.128], [-0.039, 10.77, 22.157], [-6.238, 7.887, 22.11], [-0.786, 4.61, 22.161], [-3.15, 9.328, 22.083], [1.276, 8.265, 22.567], [-4.912, 5.053, 22.503], [0.464, 2.163, 22.554], [-1.822, 6.644, 22.517], [-4.134, 11.409, 22.518], [-3.186, 13.434, 23.035], [-1.712, 2.53, 23.208], [-4.021, 7.124, 22.989], [1.432, 4.115, 23.188], [-0.88, 8.659, 23.108], [3.361, 7.991, 23.751], [-2.861, 4.795, 23.751], [-5.117, 9.578, 23.81], [0.284, 6.415, 23.811], [-2.097, 10.974, 23.829]]}, "structure_relaxed_in_r2scan": {"lattice_angstrom": [[3.869, 7.738, 0.0], [-7.738, 7.738, 0.0], [0.274, 5.084, 39.764]], "species": ["Si", "Si", "Si", "Si", "Si", "Ni", "Ni", "Ni", "Ni", "Ni", "Ni", "Ni", "Ni", "Ni", "Ni", "Si", "Si", "Si", "Ni", "Si", "Ni", "Ni", "Si", "Ni", "Ni", "Ni", "Ni", "Ni", "Ni", "Ni", "Al", "Al", "Al", "Al", "Al", "Ni", "Al", "P", "P", "P", "P", "P", "P", "Al", "Al", "Al", "Al", "Al", "Al", "P", "P", "P", "P", "P", "P", "Al", "Al", "Al", "Al", "Al", "Al", "P", "P", "P", "P", "P", "P", "Al", "Al", "Al", "Al", "Al", "Al", "P", "P", "P", "P", "P", "P", "Al", "Al", "Al", "Al", "Al", "Al", "P", "P", "P", "P", "P", "P", "Al", "Al", "Al", "Al", "Al", "Al", "P", "P", "P", "P", "P", "P", "Al", "Al", "Al", "Al", "Al", "Al", "P", "P", "P", "P", "P", "P", "Al", "Al", "Al", "Al", "Al", "Al", "P", "P", "P", "P", "P", "P", "Al", "Al", "Al", "Al", "Al", "Al", "Ni", "Ni", "P", "P", "P", "P", "P", "P", "Ni", "Ni", "Ni", "Ni", "Ni", "Ni", "Ni", "Ni", "Ni", "Ni", "Si", "Si", "Si", "Si", "Si", "Ni", "Ni", "Ni", "Ni", "Ni", "Ni", "Ni", "Ni", "Ni", "Ni", "Si", "Si", "Si", "Si", "Si", "Ni", "Ni", "Ni", "Ni", "Ni", "Ni", "Ni", "Ni", "Ni", "Ni", "Si", "Si", "Si", "Si", "Si", "Ni", "Ni", "Ni", "Ni", "Ni", "Ni", "Ni", "Ni", "Ni", "Ni", "Si", "Si", "Si", "Si", "Si", "Ni", "Ni", "Ni", "Ni", "Ni", "Ni", "Ni", "Ni", "Ni", "Ni", "Si", "Si", "Si", "Si", "Si", "Ni", "Ni", "Ni", "Ni", "Ni", "Ni", "Ni", "Ni", "Ni", "Ni", "Si", "Si", "Si", "Si", "Si", "Ni", "Ni", "Ni", "Ni", "Ni", "Ni", "Ni", "Ni", "Ni", "Ni"], "cartesian_positions_angstrom": [[-3.17, 3.746, -15.571], [-2.466, 10.13, -15.503], [-5.539, 8.668, -15.427], [2.934, 7.031, -15.367], [-0.196, 5.409, -15.352], [-4.525, 6.698, -15.035], [-1.539, 8.05, -15.071], [1.685, 9.534, -15.006], [-3.917, 12.72, -14.917], [0.93, 3.459, -14.858], [-0.686, 10.364, -14.248], [-3.701, 8.854, -14.174], [-6.856, 7.43, -14.099], [-1.399, 4.02, -14.1], [1.549, 5.816, -14.015], [0.328, 8.184, -13.878], [-1.977, 12.986, -13.847], [-0.391, 2.035, -13.539], [-3.644, 4.852, -13.666], [-2.764, 6.914, -13.454], [-5.838, 9.539, -13.232], [2.47, 7.834, -13.148], [-5.248, 11.704, -13.141], [-2.954, 10.96, -13.187], [-0.691, 6.231, -12.966], [-3.753, 13.456, -12.528], [-1.517, 8.738, -12.615], [1.14, 10.04, -12.52], [-4.895, 6.824, -12.448], [0.246, 3.62, -11.968], [-0.901, 11.356, -11.916], [-3.888, 8.843, -11.847], [-2.106, 4.565, -11.87], [-7.068, 7.946, -11.68], [0.674, 7.649, -11.494], [1.891, 5.546, -11.348], [-3.684, 11.607, -11.04], [-0.16, 5.518, -10.623], [-4.076, 5.73, -10.577], [0.083, 9.629, -10.394], [0.12, 2.038, -10.318], [-3.862, 13.785, -10.212], [-3.853, 9.732, -9.75], [-2.031, 5.794, -9.073], [-1.827, 1.944, -8.981], [1.863, 5.784, -8.932], [-5.765, 5.768, -8.884], [-1.746, 9.652, -8.814], [-5.929, 9.702, -8.72], [-1.952, 3.893, -7.613], [1.908, 7.747, -7.584], [-1.898, 7.659, -7.574], [-5.82, 7.692, -7.483], [-1.878, 11.602, -7.485], [1.903, 3.936, -7.457], [-0.034, -0.021, -6.162], [-0.047, 3.89, -6.157], [0.014, 7.724, -6.165], [0.043, 11.616, -6.147], [-3.854, 7.734, -6.169], [-3.857, 11.614, -6.151], [0.0, 1.935, -4.788], [0.0, 5.804, -4.788], [0.0, 9.673, -4.788], [-3.869, 5.804, -4.788], [-3.869, 9.673, -4.788], [-3.869, 13.542, -4.788], [-5.804, 5.804, -3.42], [-5.804, 9.673, -3.42], [1.935, 5.804, -3.42], [1.935, 9.673, -3.42], [-1.935, 5.804, -3.42], [-1.935, 9.673, -3.42], [-5.804, 7.738, -2.052], [-5.804, 11.608, -2.052], [1.935, 7.738, -2.052], [-1.935, 3.869, -2.052], [-1.935, 7.738, -2.052], [-1.935, 11.608, -2.052], [0.0, 11.608, -0.684], [-3.869, 7.738, -0.684], [-3.869, 11.608, -0.684], [0.0, 0.0, -0.684], [0.0, 3.869, -0.684], [0.0, 7.738, -0.684], [-3.869, 5.804, 0.684], [-3.869, 9.673, 0.684], [-3.869, 13.542, 0.684], [0.0, 1.935, 0.684], [0.0, 5.804, 0.684], [0.0, 9.673, 0.684], [1.935, 9.673, 2.052], [-1.935, 5.804, 2.052], [-1.935, 9.673, 2.052], [-1.935, 13.542, 2.052], [-5.804, 9.673, 2.052], [1.935, 5.804, 2.052], [-1.935, 3.869, 3.42], [-1.935, 7.738, 3.42], [-1.935, 11.608, 3.42], [-5.804, 7.738, 3.42], [-5.804, 11.608, 3.42], [1.935, 7.738, 3.42], [0.0, 0.0, 4.788], [0.0, 3.869, 4.788], [0.0, 7.738, 4.788], [-3.869, 3.869, 4.788], [-3.869, 7.738, 4.788], [-3.869, 11.608, 4.788], [0.056, 1.935, 6.158], [0.002, 5.795, 6.144], [-0.025, 9.673, 6.152], [-3.898, 5.793, 6.156], [-3.904, 9.696, 6.185], [-3.887, 13.549, 6.172], [1.956, 9.629, 7.436], [-1.94, 5.796, 7.479], [-1.962, 9.7, 7.542], [1.908, 5.758, 7.554], [-5.826, 5.876, 7.555], [-5.808, 9.709, 7.649], [1.981, 7.737, 8.824], [-1.96, 3.814, 8.806], [-1.958, 7.713, 8.823], [-2.068, 11.677, 8.919], [-5.649, 7.763, 9.001], [1.738, 3.909, 9.06], [-0.006, 7.94, 10.094], [-3.87, 4.03, 10.087], [-3.807, 15.382, 10.201], [-4.064, 11.247, 10.338], [-3.665, 7.792, 10.498], [-0.625, 3.595, 10.724], [-2.075, 11.771, 11.332], [1.499, 4.323, 11.348], [-0.911, 9.754, 11.419], [-3.185, 13.631, 11.691], [0.264, 6.282, 11.711], [-0.958, 1.364, 11.798], [-3.334, 5.737, 11.837], [-5.419, 9.957, 11.976], [-3.161, 9.561, 12.107], [2.318, 6.58, 12.514], [0.153, 11.385, 12.448], [-1.326, 5.024, 12.529], [-6.651, 8.174, 12.517], [0.858, 8.884, 12.673], [-4.233, 12.045, 12.862], [-5.282, 6.02, 13.18], [0.202, 2.934, 13.056], [-2.528, 7.322, 13.276], [-4.53, 8.153, 13.556], [1.302, 4.813, 13.71], [-1.19, 9.133, 13.698], [-1.983, 3.068, 13.785], [-3.622, 14.188, 13.949], [-0.044, 6.886, 13.943], [-2.111, 11.374, 13.894], [2.991, 8.652, 14.069], [-3.139, 5.136, 14.233], [-5.361, 10.234, 14.175], [-3.112, 9.307, 14.912], [-0.636, 4.524, 14.935], [-6.214, 7.934, 15.022], [-0.044, 10.628, 15.01], [2.214, 6.379, 15.078], [-1.799, 6.46, 15.382], [-3.901, 11.412, 15.372], [1.142, 8.354, 15.29], [-4.96, 4.949, 15.433], [0.495, 2.196, 15.391], [-3.192, 13.461, 16.038], [-1.668, 2.484, 16.055], [-3.988, 7.085, 15.88], [1.574, 4.136, 16.005], [-0.968, 8.532, 15.999], [3.412, 8.017, 16.658], [-2.893, 4.709, 16.781], [-5.069, 9.579, 16.693], [0.236, 6.346, 16.628], [-2.048, 10.978, 16.854], [2.422, 6.052, 17.304], [0.126, 10.379, 17.26], [-6.026, 7.561, 17.241], [-0.678, 4.364, 17.239], [-2.955, 8.887, 17.175], [1.177, 8.39, 17.654], [-5.092, 5.485, 17.652], [0.401, 2.381, 17.662], [-1.974, 6.85, 17.653], [-4.276, 11.765, 17.652], [-3.462, 14.012, 18.561], [-1.929, 2.981, 18.56], [-4.213, 7.656, 18.532], [1.136, 4.682, 18.54], [-1.151, 9.077, 18.546], [-0.875, 1.0, 18.937], [-3.281, 5.614, 18.986], [-5.535, 10.441, 18.948], [-0.139, 7.091, 18.952], [-2.489, 11.972, 18.99], [2.041, 6.761, 19.577], [-0.334, 11.303, 19.444], [-6.426, 8.39, 19.49], [-1.1, 5.123, 19.535], [-3.368, 9.868, 19.394], [0.84, 8.993, 20.228], [-5.311, 5.989, 20.333], [0.115, 2.891, 20.206], [-2.262, 7.434, 20.289], [-4.496, 12.246, 20.27], [-3.63, 14.32, 20.792], [-2.056, 3.222, 20.827], [-4.432, 8.085, 20.732], [1.056, 4.867, 20.828], [-1.322, 9.481, 20.76], [3.06, 8.576, 21.232], [-3.066, 5.229, 21.199], [-5.417, 10.125, 21.207], [0.007, 6.872, 21.227], [-2.293, 11.505, 21.183], [2.295, 6.261, 22.09], [-0.026, 10.743, 22.098], [-6.24, 7.917, 22.061], [-0.767, 4.58, 22.106], [-3.148, 9.323, 22.03], [1.276, 8.242, 22.572], [-4.887, 5.009, 22.503], [0.481, 2.156, 22.547], [-1.809, 6.589, 22.504], [-4.102, 11.373, 22.52], [-3.166, 13.423, 22.926], [-1.701, 2.517, 23.151], [-4.017, 7.101, 22.888], [1.46, 4.113, 23.117], [-0.899, 8.634, 23.017], [3.382, 7.985, 23.757], [-2.849, 4.771, 23.742], [-5.122, 9.548, 23.779], [0.297, 6.406, 23.795], [-2.075, 10.944, 23.792]]}}], "notes_on_the_results": {"notes": ["the search could add or remove atoms at the chemical potentials given, as if from a reservoir, and the interface energy includes what that gained; had the two crystals been their only source, with pure elements left over, the same cells would give 1.93 J/m², or less if those elements reacted in turn"]}, "run_times": ["structure search with the learned potential PET-MAD, 3 runs (241 to 319 atoms): 1,042 to 1,983 s each on 16 vCPUs (AMD EPYC, Intel Xeon).", "r²SCAN relaxation in our DFT code, 2 runs (241 to 243 atoms): 303 to 384 s each on 16 vCPUs (AMD EPYC).", "r²SCAN single point in our DFT code (243 atoms): 2,088 s on 16 vCPUs (AMD EPYC).", "r²SCAN relaxation in our DFT code (319 atoms): 1,042 s on 60 vCPUs (AMD EPYC).", "r²SCAN single point in our DFT code, 2 runs (241 to 319 atoms): 497 to 802 s each on 60 vCPUs (Intel Xeon)."]}